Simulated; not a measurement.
{"formula": "Nb4Co4Si7", "space_group": "I4/mmm", "property": "surface energy and work function", "of": {"face": "(1 1 0)", "terminations": ["2 Si, with Si at 0.12 Å beneath it as cut", "2 Si, with Nb at 0.27 Å beneath it as cut"]}, "method": {"name": "r²SCAN on a slab", "program": "dft", "known_error": "In our r²SCAN tests, work functions were 0.2 eV too low on average and up to 0.7 (37 faces of 16 crystals), and five elements' mean surface energies within 21% of measurement; compounds' are untested."}, "notes": ["The slab has no spin, so any moment that Co would take up at the face is left out.", "The surface stress is rough: in our test on one face of a metal, it went from 0.8 to 1.9 N/m with the mesh and the thickness.", "The cut breaks 18.3 Co–Si (2.32 to 2.33 Å), 18.3 Nb–Co (2.99 Å) and 16.0 Nb–Si (2.62 to 2.81 Å) bonds per nm², for the two new faces together.", "The slab's two sides differ, so its energy and stress are their means, and any pair of numbers is in the order of the terminations.", "The slab is bare and stoichiometric. A learned potential (PET-OMat) chose its cut and starting positions, from which r²SCAN relaxed it, with its middle held. A reconstruction may have been missed, and no other thickness was tried."], "values": {"mean_surface_energy_J_per_m2": 2.44, "work_function_eV": [4.98, 4.83], "mean_tensile_surface_stress_averaged_over_directions_N_per_m": 1.6, "outer_atoms_move_out_from_slab_middle_A": [{"Si": 0.0}, {"Si": -0.04}]}, "structure": {"cell": {"a": 12.49, "c": 4.948}, "sites": [["Nb", "8h", 0.3659, 0.3659, 0], ["Nb", "8i", 0.1916, 0, 0], ["Co", "16k", 0.1487, 0.6487, 0.25], ["Si", "4e", 0, 0, 0.2508], ["Si", "8h", 0.2092, 0.2092, 0], ["Si", "8i", 0.4054, 0, 0], ["Si", "8j", 0.2007, 0.5, 0]], "relaxed_in": "r²SCAN", "starting_structure": "a calculated one from the Materials Project", "slab": {"atoms": 60, "thickness_A": 17.7, "surface_cell": {"a": 4.95, "b": 9.17, "gamma": 74.3}}}, "ground_state": {"method": "r²SCAN", "program": "dft", "energy_above_hull_meV_per_atom": 0, "magnetic_order": "none"}, "notes_on_the_results": {"notes": ["Another cut of this face gives 2.41 J/m², as the mean of its two sides."]}, "run_times": {"this_property": ["The learned potential PET-OMat, first guess at the structure, which DFT may not use (30 atoms): 14 s on 4 vCPUs (AMD EPYC).", "The learned potential PET-OMat, screening and relaxations of candidate slabs, 4 runs: from 53 s (at most 112 atoms, 1 face) to 3.1 min (at most 200 atoms, 6 faces) on 16 vCPUs (AMD EPYC), summing to 7.2 min.", "r²SCAN relaxation in a fixed cell, 5 runs (cell with vacuum): from 73 s (60 atoms, 24 k-points, 6 steps) to 5.5 min (60 atoms, 32 k-points, 5 steps) on 16 vCPUs, summing to 16 min.", "r²SCAN single point, 4 runs: from 2.7 min (60 atoms, 55 k-points, cell with vacuum) to 8.0 min (30 atoms, 528 k-points) on 4 vCPUs (Intel Xeon), summing to 19 min.", "r²SCAN single point, 4 runs (cell with vacuum): from 96 s (90 atoms, 36 k-points) to 4.6 min (60 atoms, 66 k-points) on 16 vCPUs, summing to 14 min.", "Together these used 11 vCPU-hours.", "These runs were for 5 cuts of its faces together."]}}